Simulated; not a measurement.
{"formula": "Y(BH4)3", "space_group": "Fm-3c", "property": "lattice thermal conductivity", "of": {"temperature_K": 600}, "method": {"name": "the phonons' Boltzmann equation with three-phonon, four-phonon and isotope scattering, and wave-like tunnelling between branches, on forces from r²SCAN", "program": "The DFT code, phono3py 4.13 and FourPhonon 1.3, with our own scripts for the force constants", "known_error": "In our tests near 300 K, some in PBEsol, crystals that were too anharmonic for this method or had imaginary modes came out at 0.3 to 4 times the measured value."}, "notes": ["The crystal is taken as perfectly ordered, and any mixing of its elements on one kind of site, as in a solid solution, would usually lower the conductivity, and greatly if their masses differ widely.", "Wavevectors q are in the reciprocal axes of the conventional cell.", "The remaining notes are on the crystal's structure and ground state.", "The gap in r²SCAN is typically 20 to 30% too narrow, by our tests."], "caution": "Some of these results are doubtful; see the notes after them.", "values": {"conductivity_W_per_m_K": null}, "structure": {"cell": {"a": 10.993}, "sites": [["Y", "8b", 0, 0, 0], ["B", "24c", 0.25, 0, 0], ["H", "96i", 0, 0.0927, 0.1886]], "relaxed_in": "r²SCAN", "starting_structure": "a calculated one from the Open Quantum Materials Database"}, "ground_state": {"method": "r²SCAN", "program": "dft", "energy_above_hull_meV_per_atom": 0, "magnetic_order": "none"}, "notes_on_the_results": {"notes": ["The conductivity isn't settled, since the calculation gives its phonons a mean width of 22.8% of their frequencies, counting none as over 100%, which is too wide for the method, whose limit is 8%. That width may be the method's error, since the crystal has stiff bonds, with phonons up to 2444 cm⁻¹, and where such bonds swing, as in a molecular ion, this method can overstate four-phonon scattering. Without four-phonon scattering, whose calculated rates are unsure once they are so high, the mean width would be 2.7%. The fitted force constants give no imaginary phonon.", "The solution itself came to 3.04 W/(m K), as a mean over directions. That and the figures below may be far off, and count as no values. In our tests, crystals that were too anharmonic mostly came out at 0.4 to 0.9 times their measured conductivities, but CuI at 4 times. The force constants were fitted to the forces in 28 randomly displaced supercells, with Born charges found by perturbation theory with r²SCAN.", "The heat capacity is 2.38 MJ/(m³ K). In displacements as large as classical thermal motion's, the cubic forces are 26% of the harmonic ones. The strongest bonds set that figure, which says little of a loosely held atom. Over all the modes, most of which carry little heat, the phonons' widths are on average 22.8% of their frequencies, and would be 2.7% without four-phonon scattering. Four-phonon collisions make 33% of the scattering of those that carry the heat.", "Half of the heat is carried by phonons below 86 cm⁻¹, and nine tenths below 132, in a spectrum that reaches 2444 and whose widest gap runs from 1361 to 2355. Half is carried by free paths of over 10 nm, in modes that hold 1.4% of the heat capacity. Half is carried by phonons that are faster than 4.0 km/s, and half by those that live longer than 2.4 ps. These medians follow whichever modes still carry the heat, so more scattering can raise them.", "By frequency, 16% of the heat is carried below 60 cm⁻¹, and from there, in steps of 20 cm⁻¹, the shares are 28, 26, 13, 7 and 5%, with 4% above 160. By branch, counted from the lowest at each wavevector, the first 6 carry 17, 21, 31, 5, 10 and 6%, and the other 90 together 8%.", "These are the 8 modes with the largest shares of the heat on this mesh of 125 wavevectors, each with its number of equivalent wavevectors, its frequency, speed and lifetime, and their joint share: branch 3 at q = (1/5, 1/5, 1/5), ×8, 61 cm⁻¹, 5.5 km/s, 6.2 ps, 13.4%; branch 3 at q = (2/5, 0, 0), ×6, 86 cm⁻¹, 6.1 km/s, 4.3 ps, 7.9%; branch 2 at q = (3/5, 1/5, 1/5), ×24, 69 cm⁻¹, 4.3 km/s, 2.3 ps, 6.6%; branch 5 at q = (3/5, 1/5, 1/5), ×24, 118 cm⁻¹, 3.6 km/s, 2.9 ps, 5.7%; branch 3 at q = (4/5, 2/5, 0), ×24, 100 cm⁻¹, 4.6 km/s, 1.8 ps, 4.9%; branch 2 at q = (1/5, 1/5, 1/5), ×8, 46 cm⁻¹, 4.2 km/s, 3.6 ps, 4.6%; branch 1 at q = (1/5, 1/5, 1/5), ×8, 46 cm⁻¹, 4.2 km/s, 3.6 ps, 4.6%; branch 3 at q = (2/5, 2/5, 0), ×12, 99 cm⁻¹, 4.6 km/s, 2.4 ps, 4.2%. The modes nearest Γ also stand for the longer waves that the mesh misses, so their shares, and those of the lowest frequencies, depend on the mesh. The four-phonon rates are sampled at random, so the lifetime and share of a mode that is scattered mostly that way can be far off.", "It would be 50% higher without four-phonon scattering, the same with one isotope of each element, and 1% higher by relaxation times. Tunnelling between modes gives 34% of it, or 1.0 W/(m K), which is left out of the shares of the heat above. Our own correction for the longest sound waves, which phono3py's mesh samples poorly, gives 12% of the conductivity. In grains of 100 nm, whose walls scatter every phonon, it is 2.77 W/(m K), or 91% as much. Of the heat in those grains, tunnelling aside, half is carried below 86 cm⁻¹ and nine tenths below 138, and the lowest three branches carry 68%. Tunnelling isn't calculated again for the mean values without four-phonon scattering, with one isotope of each element and in grains, but is held at 1.0 W/(m K).", "By the fitted force constants, the lowest optical mode at Γ is 101 cm⁻¹, with 73% of its kinetic energy on B and 27% on H; and the lowest mode of the waves that double the cell, at X, is 58 cm⁻¹, moving the atoms mostly across the wavevector, with 75% of its kinetic energy on Y and 18% on B.", "At 600 K its phonons are strongly damped. Heat then also shifts their frequencies, which is left out, and can change the value by a third or more. The widths and the four-phonon share may be too high, and the conductivity too low, since the crystal has stiff bonds, with phonons up to 2444 cm⁻¹, and where such bonds swing, as in a molecular ion, this method can overstate four-phonon scattering. Hydrogen's zero-point motion is large, and its effect on the force constants is left out. In our test, r²SCAN gave LiH 1.5 times its measured conductivity, and NaH 3 times a pressed pellet's.", "A separate calculation of its harmonic spectrum, by frozen waves, found no imaginary mode at its own wavevectors."]}, "run_times": {"this_property": ["Drawing of randomly displaced supercells: 2 s on 4 vCPUs (AMD EPYC).", "r²SCAN single point, 32 runs: from 9 s (96 atoms, 9 k-points) to 25 s (160 atoms, 12 k-points) on 16 vCPUs, summing to 7.8 min.", "r²SCAN DFPT permittivity and Born charges with their ground state (32 atoms, 3×3×3 k-mesh, further k-points of its own for the field's response): 10 s on 16 vCPUs (AMD EPYC).", "phono3py and FourPhonon, phonon Boltzmann transport with three-phonon scattering and randomly sampled four-phonon processes, after a fit of force constants to given forces (32 atoms, 125 three-phonon q-points): 87 s on 16 vCPUs (Intel Xeon).", "Together these used 2.5 vCPU-hours."]}}